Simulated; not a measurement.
{"formula": "Cu2Al2Te3S", "space_group": "C2", "property": "point defect", "of": {"defect": "Cu vacancy"}, "method": {"name": "r²SCAN+rVV10 supercell at one k-point, searched from several starting structures in PBEsol, corrected for its size, and set against HSE06's band edges", "program": "VASP 6.6.1, with our DFT code for the band edges and the permittivity, and pydefect 0.10.1 for the correction", "known_error": "This sort of defect wasn't checked systematically, but donors' levels deeper than 0.1 eV were 0.4 eV from measured ones on average, and anion vacancies' 0.6 eV; formation energies were 0.5 eV off for Schottky and Frenkel pairs, nearly all in halides, and a like calculation of neutral oxygen vacancies was 0.8 eV off."}, "notes": ["Charges from +1 to −1 were calculated, in a supercell of 48 atoms whose images lie 10.9 Å apart. There, at one mean-value k-point, away from Γ, VASP relaxed six defect structures with PBEsol, and then, with r²SCAN+rVV10, the best at each charge that the defect held. A relaxation stops, often at its first step in the second functional, once it is predicted to gain under 4 meV more in the first or 8 meV in the second, and that gain is counted. One that runs out of steps may have up to 50 meV left. The size correction (after Kumagai and Oba) uses a static permittivity of 9.6 to 10.1 by axis.", "The remaining notes are on the crystal's structure and ground state.", "r²SCAN+rVV10 puts Cu's and Ag's filled d levels too high, so such a compound's gap is typically 0.6 to 1.1 eV too narrow, and can close."], "caution": "Some of these results are doubtful; see the notes after them.", "structure": {"cell": {"a": 12.879, "b": 5.823, "c": 5.836, "beta": 116.21}, "sites": [["Cu", "4c", 0.1137, 0, 0.8369], ["Al", "4c", 0.1178, 0.4522, 0.387], ["Te", "2a", 0, 0.7277, 0], ["Te", "4c", 0.2496, 0.7212, 0.7611], ["S", "2b", 0, 0.229, 0.5]], "relaxed_in": "r²SCAN+rVV10", "starting_structure": "a calculated one from the Open Quantum Materials Database"}, "values": {"host_band_gap_eV": 2.06, "stable_charges": [0, -1], "transition_levels": [{"charges": "0/-1", "above_valence_band_eV": 0.06, "below_conduction_band_eV": 2.0, "kind": "shallow acceptor"}], "formation_energy_with_fermi_level_at_valence_band_top_eV": {"0": 0.86, "-1": 0.92}, "formation_energy_with_fermi_level_in_mid_gap_eV": -0.11, "growth_for_these_energies": {"favours_the_defect": "most", "chemical_potentials_from_elements_at_0_K_eV": {"Cu": 0.0}, "in_equilibrium_with": ["the phases into which the crystal would decompose, in its place", "elemental Cu"]}}, "ground_state": {"method": "r²SCAN+rVV10", "program": "our DFT code", "energy_above_hull_meV_per_atom": 33, "magnetic_order": "none"}, "notes_on_the_results": {"notes": ["Aligned by the mean electrostatic potential, HSE06's valence-band top lies 0.55 eV below r²SCAN+rVV10's, and its conduction-band bottom 0.09 eV above r²SCAN+rVV10's, whose gap is 1.42 eV with the supercell's settings. These values leave out spin–orbit coupling, which narrows the ground state's gap by 0.07 eV. Unless it is said below, a deep level stays put while those edges move, so its depth changes by that edge's shift.", "The level (0/−1) is shallow: no deeper state of its hole was found by a search that began in PBEsol, and a hydrogen-like model with a calculated band mass of 0.42 free-electron masses binds it by roughly 0.059 eV.", "At a charge of −1, its nearest S (at first 2.29 Å away) moves about 0.05 Å outwards, and its 3 nearest Te (at first 2.56 to 2.61 Å away) move about 0.1 Å inwards.", "These energies put the crystal 33 meV per atom above its competing phases of other formulas, so it is taken as level with them, which narrows the chemical potentials' range or fixes them.", "With the Fermi level less than 1.15 eV below the conduction-band bottom its energy is below zero, so it would form until it had pushed the Fermi level back."]}, "run_times": {"this_property": ["Our DFT code, r²SCAN single point, 2 runs (8 atoms): 8 s (48 k-points) and 55 s (200 k-points) on 4 vCPUs.", "Our DFT code, r²SCAN single point with band energies, 3 runs (8 atoms): from 7 s (48 k-points, bands at 20 k-points) to 31 s (48 k-points, bands at 106 k-points) on 4 vCPUs, summing to 51 s.", "Our DFT code, HSE06 single point with band energies (8 atoms, 75 k-points, bands at 3 k-points): 91 s on 16 vCPUs (AMD EPYC).", "Our DFT code, r²SCAN DFPT Γ-point phonons, permittivity and Born charges with their ground state (8 atoms, 128 k-points, further k-points of its own for the field's response): 1.9 min on 16 vCPUs (AMD EPYC).", "pydefect, finite-size charge corrections, 5 runs: 2 to 3 s each on 4 vCPUs, summing to 12 s.", "Its runs, timed or not, include those on the perfect crystal, and any on an element, but not those behind its hull of competing phases."]}}